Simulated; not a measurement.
{"fragment": "Mo((CH3)3CN)", "formula": "MoC4H9N", "face": "Mo(321)", "about": "Part of a network of reactions for the thermal atomic layer deposition of Mo on itself. The slab was cut from the crystal at rev-vdW-DF2's lattice (a = 3.149 Å), and is 8.2 Å thick, with its lowest 45% of atoms held. It has narrow (110) terraces, between close-packed steps. In rev-vdW-DF2's tests of this slab with Cl, CO and an adatom, a finer k-mesh than the energies' moved an energy of adsorption by up to 0.02 eV (0.9%), a wider cell (where the site was the same) by 0.010 eV (0.5%), and more held layers by 0.007 eV (0.4%), where the percentages are of those energies' mean size.", "method": "Plane-wave PAW DFT. rev-vdW-DF2 made the structures and vibrations, from starts that learned potentials proposed, and r²SCAN+rVV10, optB88-vdW and RPBE are single points on those structures. optB88-vdW is close kin to rev-vdW-DF2, so their agreement shows little, and RPBE has no dispersion, so it binds large fragments too weakly. A star marks what is adsorbed. Each fragment is alone in its cell on a clean face, where a film that grows is crowded and rough. Energies are electronic, with no zero-point energy unless they say so. The slab is Mo66, with its lowest 30 atoms held, in a cell of 1.11 nm² by 27.5 Å, with a dipole correction. Its k-mesh is 2×2 shifted for structures and 3×3 for energies, which are extrapolated from a Gaussian smearing of 0.2 eV. Each energy had a search for lower electronic states. rev-vdW-DF2's also tested for a magnet, and the other methods have spin only where it found one. Free molecules and solids were relaxed in rev-vdW-DF2 too, in cells and meshes of their own, and each method has one cutoff for them and the slab. Atoms count as bonded within 1.22 times the sum of their covalent radii plus 0.1 Å, and hollows of different stacking aren't told apart. Wavenumbers are with the slab held still, so by the reduced mass the stretch of a bond to one of its atoms is too low, by up to about half where that atom is much the lighter.", "search": "The learned potential PET-MAD relaxed 112 starts, which were made by docking it at random sites. It then tried 96 changes to the lowest. Another learned potential relaxed 144 more starts. DFT relaxed 5 of the proposed structures.", "known_errors": ["Against 9 binding energies of H, O and small molecules on Ru, Rh and Ir, derived from measurements, the mean absolute error was 0.33 eV (29% of the mean size) in rev-vdW-DF2, 0.49 (43%) in r²SCAN+rVV10, 0.33 (29%) in optB88-vdW and 0.29 (25%) in RPBE. In rev-vdW-DF2, all of them were too strong. RPBE's error is mostly that of NH₃ and two alkanes, which it binds too weakly or not at all. In rev-vdW-DF2, 7 differences between them of over 0.2 eV (0.61 on average) were 25% off, and 100% had the right sign. So rev-vdW-DF2 missed our pass mark (0.2 eV and 25%, with differences under 50% off and 85% right in sign). Trends between faces are barely tested. No measured case had a halogen, a precursor or a large ligand, or was on Mo or a compound.", "In all 26 whole reactions that were checked against tabulated enthalpies (of metal halides, carbonyls and RuO₄), all four methods put the way from the gaseous precursor to the film too far uphill, by a mean 1.6 to 1.9 eV a molecule (47% to 57% of the mean size). Their spread doesn't show this error, and how it's shared among the steps is unknown.", "A random 75 early fragments were searched again, about three times as hard and from another seed. In rev-vdW-DF2 that found a state over 0.1 eV lower (3% of a mean formation energy) in 6 of them, by at most 0.8 eV. The larger ones among them had had about 50 to 65 starts on PET-MAD, where later ones have 112."], "first_starts_that_became_something_else_on_PET-MAD": {"Mo* + (CH3)3CN*": 1}, "formation_energy_eV": {"reaction": "Mo(solid) + 4 CH4(g) + NH3(g) → Mo((CH3)3CN)* + 5 H2(g)", "rev-vdW-DF2": 1.25, "r²SCAN+rVV10": 1.46, "optB88-vdW": 1.15, "RPBE": 2.87, "range": "1.72 eV, 102% of their mean size (0.31 eV without RPBE)", "signs": "agree"}, "in_rev-vdW-DF2": {"bonded": "Mo to 6 Mo; N to 2 Mo", "bonds_to_the_slab_Å": {"Mo1–Mo(s)": [2.39, 2.59, 2.77, 2.89, 2.94, 3.09], "N15–Mo(s)": [2.09, 2.09]}, "own_bonds_Å": {"C2–C6": 1.53, "C6–C7": 1.54, "C6–C11": 1.53, "Mo1–N15": 2.11, "C6–N15": 1.49}, "bader_charge_e": -0.66, "bader_charges_e": {"Mo1": 0.28, "C2": 0.01, "C6": 0.34, "C7": 0.01, "C11": 0.01, "N15": -1.24}, "work_function_eV": {"clean": 4.45, "with_it": 3.89}, "d_band_centre_of_the_bonded_atoms_when_clean_eV": -0.2, "largest_move_of_a_slab_atom_Å": 0.13, "wavenumbers_cm-1": "36 45 60 110 125 191 198 211 229 237 286 287 360 366 479 522 528 761 894 895 912 926 1003 1008 1155 1200 1202 1339 1340 1369 1414 1417 1420 1440 1443 1449 2879 2895 2923 2966 2971 2992 3000 3003 3007", "poses_and_their_eV_above_it_on_the_structures_mesh": [["Mo to 6 Mo; N to 2 Mo", 0.0], ["Mo to 6 Mo; N to 3 Mo", 0.49]], "structure_Å": "Mo1 0.00 0.00 0.68; C2 -3.22 -1.55 3.29; H3 -3.42 -1.58 4.37; H4 -3.88 -0.78 2.85; H5 -3.51 -2.53 2.86; C6 -1.75 -1.25 3.01; C7 -1.37 0.11 3.61; H8 -1.49 0.12 4.70; H9 -1.98 0.91 3.18; H10 -0.30 0.35 3.41; C11 -0.87 -2.36 3.60; H12 0.20 -2.15 3.41; H13 -1.11 -3.33 3.15; H14 -1.02 -2.43 4.69; N15 -1.52 -1.19 1.54; Mo(s) -0.92 0.14 -1.51; Mo(s) 1.13 -1.74 -1.40; Mo(s) 2.07 0.69 -0.70; Mo(s) 0.03 2.55 -0.67; Mo(s) -2.96 -0.65 0.12; Mo(s) -0.90 -2.55 0.08"}, "run_times": ["a search for a fragment's poses with the learned potential PET-MAD (81 atoms): 559 s on 16 vCPUs (Intel Xeon).", "relaxations with a learned potential, and not DFT (81 atoms): 44 s on one shared H100.", "rev-vdW-DF2 relaxation of a slab, 6 runs (66 to 81 atoms): 29 to 1,518 s each on 16 vCPUs (AMD EPYC, Intel Xeon).", "rev-vdW-DF2 single point on a slab, with a search for lower electronic states, 3 runs (66 to 81 atoms): 27 to 1,118 s each on 16 vCPUs (AMD EPYC, Intel Xeon).", "r²SCAN+rVV10 single point on a slab, with a search for lower electronic states, 2 runs (66 to 81 atoms): 170 to 185 s each on 16 vCPUs (AMD EPYC).", "optB88-vdW single point on a slab, with a search for lower electronic states, 2 runs (66 to 81 atoms): 40 to 89 s each on 16 vCPUs (AMD EPYC, Intel Xeon).", "RPBE single point on a slab, with a search for lower electronic states, 2 runs (66 to 81 atoms): 35 to 85 s each on 16 vCPUs (AMD EPYC, Intel Xeon).", "rev-vdW-DF2 force constants of an adsorbate by finite differences in the DFT code, 3 runs (81 atoms): 495 to 560 s each on 16 vCPUs (AMD EPYC)."]}